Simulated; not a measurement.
{"formula": "CsTlHgBr4", "space_group": "P2_1/m", "property": "effective masses", "method": {"name": "r²SCAN+rVV10 without spin–orbit coupling or phonons, as the bare bands' conductivity masses, averaged over each edge's carriers at 300 K", "program": "The DFT code and BoltzTraP2 26.3.1", "known_error": "In our tests against HSE06 with spin–orbit coupling, r²SCAN's mean masses were 8% off for the electrons of 12 semiconductors and 13% off for the holes of nine, which were mostly too light."}, "notes": ["A carrier's mass is the harmonic mean over directions.", "The distance to the next band is the least at one k-point, among the states within 0.1 eV of the edge.", "Spin–orbit coupling on its heavy atoms can change the masses markedly.", "Coordinates of k are in the reciprocal axes of the conventional cell.", "The remaining notes are on the crystal's structure and ground state.", "Without spin–orbit coupling, the gap in r²SCAN+rVV10 of a halide of Tl or Pb is typically about 10% too narrow."], "caution": "The crystal's structure or ground state is in some doubt; see the notes after the results.", "values": {"electron_mass_mₑ": 1.0, "electron_masses_by_direction_mₑ": {"along b": 0.58, "along c": 1.0, "normal to the bc plane": 3.5}, "electron_density_of_states_mass_mₑ": 1.2, "effective_density_of_conduction_states_at_300_K_per_cm3": 3.5e+19, "conduction_bottom_at": "Γ", "distance_to_the_next_conduction_band_eV": 0.46, "hole_mass_mₑ": 2.2, "hole_masses_by_direction_mₑ": {"along b": 1.3, "at 10° from the normal to the bc plane": 3.0, "at 10° from c": 4.0}, "hole_density_of_states_mass_mₑ": 3.6, "effective_density_of_valence_states_at_300_K_per_cm3": 1.7e+20, "valence_top_at": "zone-boundary point k = (0.5, 0, 0)", "distance_to_the_next_valence_band_eV": 0.0}, "structure": {"cell": {"a": 6.579, "b": 7.674, "c": 10.787, "beta": 114.41}, "sites": [["Cs", "2e", 0.2179, 0.25, 0.4227], ["Tl", "2e", 0.3362, 0.25, 0.9801], ["Hg", "2e", 0.7101, 0.25, 0.8015], ["Br", "2e", 0.8625, 0.25, 0.6174], ["Br", "2e", 0.9093, 0.25, 0.0663], ["Br", "4f", 0.4282, 0.5189, 0.744]], "relaxed_in": "r²SCAN+rVV10", "starting_structure": "a calculated one from the Alexandria database"}, "ground_state": {"method": "r²SCAN+rVV10", "program": "dft", "energy_above_hull_meV_per_atom": 23, "magnetic_order": "none"}, "notes_on_the_results": {"notes": ["The remaining notes are on the crystal's structure and ground state.", "The crystal's relaxation moved far from the starting structure."]}, "run_times": {"this_property": ["r²SCAN+rVV10 single point with band energies, 6 runs (14 atoms, 24 k-points): from 13 s (bands at 252 k-points) to 36 s (bands at 251 k-points) on 16 vCPUs, summing to 2.3 min.", "r²SCAN+rVV10 single point with band energies (14 atoms, 24 k-points, bands at 1 k-point): 25 s on 4 vCPUs (Intel Xeon).", "BoltzTraP2, band interpolation and Boltzmann transport (14 atoms, 7 bands, 641 irreducible k-points): 24 s on 4 vCPUs (AMD EPYC).", "Together these used 40 vCPU-minutes."]}}